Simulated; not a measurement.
{"formula": "MgCuAs", "space_group": "Pnma", "property": "band gap", "method": {"name": "HSE06, without phonons or spin–orbit coupling, but for the values that name the coupling", "program": "dft", "known_error": "In our tests on 80 compounds of Cu or Ag, HSE06 missed the measured gap by 0.35 eV on average, and was usually too narrow."}, "notes": ["The change that spin–orbit coupling makes to the gap is from HSE06 made self-consistent with it.", "Coordinates of k are in the reciprocal axes of the conventional cell."], "values": {"band_gap_eV": 0.44, "gap_type": "indirect", "valence_top_at": "Γ", "conduction_bottom_at": "zone-boundary point k = (0, 0.5, 0.5)", "least_direct_gap_eV": 0.54, "least_direct_gap_at": "Γ", "band_gap_with_spin_orbit_eV": 0.41, "least_direct_gap_with_spin_orbit_eV": 0.52}, "structure": {"cell": {"a": 13.443, "b": 3.956, "c": 7.347}, "sites": [["Mg", "4c", 0.1071, 0.25, 0.0575], ["Mg", "4c", 0.358, 0.25, 0.1725], ["Cu", "4c", 0.0665, 0.25, 0.4298], ["Cu", "4c", 0.3154, 0.25, 0.8012], ["As", "4c", 0.2532, 0.25, 0.4795], ["As", "4c", 0.5004, 0.25, 0.7491]], "relaxed_in": "r²SCAN", "starting_structure": "a measured one from the Crystallography Open Database"}, "ground_state": {"method": "r²SCAN", "program": "dft", "energy_above_hull_meV_per_atom": 18, "band_gap_eV": 0.25, "magnetic_order": "none"}, "run_times": {"this_property": ["HSE06 single point with band energies, 2 runs (24 atoms, 40 k-points, bands at 4 k-points): 57 to 66 s each on 32 vCPUs (AMD EPYC).", "HSE06 single point with band energies, 2 runs (24 atoms, 18 k-points): 53 s (bands at 5 k-points) and 81 s (bands at 6 k-points) on 16 vCPUs (AMD EPYC).", "r²SCAN+SOC single point with band energies (24 atoms, 36 k-points, with a search for the band edges over many further k-points): 40 s on 16 vCPUs (AMD EPYC).", "HSE06+SOC single point with band energies, 2 runs (24 atoms, 18 k-points): 4.7 min (bands at 1 k-point) and 5.9 min (bands at 5 k-points) on 32 vCPUs (AMD EPYC).", "Together these used 7.5 vCPU-hours."]}}